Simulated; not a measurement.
{"formula": "Cs2PtBr3Cl", "space_group": "Amm2", "property": "electric field gradients and quadrupole couplings", "method": {"name": "r²SCAN+rVV10", "program": "dft", "known_error": "In our tests on 74 crystals, 83 quadrupole couplings of various elements lay typically 10% from the measured ones, and within 25% four times in five, though small ones can be far off."}, "notes": ["The gradients are for atoms at rest. Vzz is the tensor's principal value of largest size. A coupling is the size of eQVzz/h, for the isotope's tabulated quadrupole moment Q (Stone, IAEA, INDC(NDS)-0833, 2021). A site's number counts its element's sites in the structure's order.", "Spin–orbit coupling is left out, which can move the gradients at and beside Pt. In our tests it moved some heavy elements' by next to nothing, and Bi's in Bi₂Se₃ by over half.", "The remaining notes are on the crystal's structure and ground state.", "In our tests on compounds of Rh, Ir, Pd, Pt or Au with oxygen or a halogen, the gap in r²SCAN+rVV10 was typically 30 to 50% narrower than HSE06's, which may itself be too wide.", "With spin–orbit coupling a gap in r²SCAN+rVV10 is usually too narrow, so it needn't be nearer the real one than the gap without."], "caution": "Some of these results are doubtful; see the notes after them.", "structure": {"cell": {"a": 4.845, "b": 10.351, "c": 10.877}, "sites": [["Cs", "4d", 0, 0.2398, 0], ["Pt", "2b", 0.5, 0, 0.2504], ["Br", "2b", 0.5, 0, 0.4749], ["Br", "4e", 0.5, 0.2371, 0.2498], ["Cl", "2b", 0.5, 0, 0.0365]], "relaxed_in": "r²SCAN+rVV10", "starting_structure": "a calculated one from the Open Quantum Materials Database"}, "values": {"sites": {"Cs": {"Vzz_1e21_V_per_m2": -4.76, "asymmetry": 0.95, "isotope": "133Cs", "quadrupole_coupling_size_MHz": 0.395, "highest_NQR_line_MHz": 0.076}, "Pt": {"Vzz_1e21_V_per_m2": null}, "Br1": {"Vzz_1e21_V_per_m2": 41.7, "asymmetry": 0.19, "isotope": "79Br", "quadrupole_coupling_size_MHz": 311, "highest_NQR_line_MHz": 156}, "Br2": {"Vzz_1e21_V_per_m2": 41.0, "asymmetry": 0.18, "isotope": "79Br", "quadrupole_coupling_size_MHz": 306, "highest_NQR_line_MHz": 154}, "Cl": {"Vzz_1e21_V_per_m2": 19.2, "asymmetry": 0.19, "Vzz_axis": "along c (towards a neighbouring Pt)", "isotope": "35Cl", "quadrupole_coupling_size_MHz": 37.9, "highest_NQR_line_MHz": 19.0}}}, "ground_state": {"method": "r²SCAN+rVV10", "program": "dft", "energy_above_hull_meV_per_atom": 66, "magnetic_order": "none"}, "notes_on_the_results": {"notes": ["In 10²¹ V/m², Vzz comes out as −16.6 (asymmetry 0.08) at Pt. That isn't given as a value, since it's what is left of large parts that cancel, on which our codes have disagreed.", "By Löwdin's projections, Cl's p orbital along the axis of Vzz holds 1.61 electrons, and the two across it 1.88 each on average. These counts move charge from anions to cations, so they compare only between sites with like neighbours, and to about 0.03 electron. In our tests such counts followed large changes of a gradient, but not always those of about 10%.", "Where the asymmetry is near 1, Vzz's sign and axis say little."]}, "run_times": {"this_property": ["r²SCAN+rVV10 single point with electric field gradients (7 atoms, 144 k-points): 41 s on 4 vCPUs (Intel Xeon).", "r²SCAN+rVV10 single point (7 atoms, 144 k-points): 43 s on 4 vCPUs (Intel Xeon).", "Together these used 5.6 vCPU-minutes."]}}